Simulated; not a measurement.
{"what": "Modifying a surface, as before an etch: added HF, on 4H-SiC(0001), with one H on each top Si atom", "coverage": "6 HF molecules in the cell, which is 6.1 per nm², or 1/2 for each (1×1) cell of the unreconstructed face", "series": "The coverage changes, through 1, 2, 3, 4 and 6 in the cell.", "method": "Plane-wave PAW DFT in our DFT code, with a smooth cutoff centred on 570 eV, a Γ-centred 3×3 mesh, a dipole correction, and Gaussian smearing of 0.02 eV, extrapolated to zero. Slabs and gases were relaxed in r²SCAN+rVV10. RPBE, rev-vdW-DF2 and HSE06 are single points on the r²SCAN+rVV10 structures and lattice, and of those only rev-vdW-DF2 has dispersion. The cell keeps the untreated lattice, so a modified layer can be strained. Energies have no zero-point, thermal or spin–orbit terms, and none is a barrier. Each slab's energy had a search for lower electronic states, spin-polarised ones included (a lighter one in HSE06). Each gas is the lowest of a few shapes, in each functional's own lowest spin, which needn't be the measured ground state.", "starting_surface": "C₄₈H₂₄Si₄₈, over 98.3 Å². The slab was cut from the bulk crystal, with 4 bilayers and an H-capped back. The lowest bilayer and its H are held. It ends on a hexagonally stacked bilayer, which is one of this polytype's two sorts of terrace.", "search": "Basin hopping with short anneals, on the learned potentials PET-MAD-XS and PET-MAD-S (1.6), which have no spin, tried 17,193 structures, with the added atoms on the surface, in its bonds and beneath it. From the lowest, 200 more were tried on another learned potential. In at least one round the lowest there didn't count, as part of its layer had come off or stood too high. The lowest structures at a neighbouring coverage (after a further search) and with other added elements were also tried here, first on a learned potential. The structure shown was missed by this coverage's own search, and found by a further search from a neighbouring coverage's lowest. The surface's own atoms could move, but none was added or lost. A structure didn't count if a molecule had come off (but for a hydride that hydrogen bonds hold), if two like added atoms had bonded, if one lay among the held atoms, or if it stood over 6 Å above the starting top. DFT calculated 29 of them and relaxed 29, with PET-MAD-S choosing the optimiser's steps. The lowest in this cell needn't be the real surface's form, nor one that it can reach.", "known_errors": "This kind's check against measurements passed for structures, and missed for energies and levels. In r²SCAN+rVV10, 25 bond lengths of adatoms on metals, Si and Ge were off by a mean 1.3% (0.03 Å), and the commonest site was right in all 30 layers, though for I on Ni(100) the lowest structure was a rebuilt one, and not the measured overlayer. It overbound H, O, Cl and I on metals by a mean 12% of the bond to the free atom (0.41 eV in 14 cases, against a mark of 8%), and by 28% in the four with a halogen. On those 14, rev-vdW-DF2 erred by 12% and RPBE by 5%. They take the lowest calculated coverage, which can be below the measured one. In r²SCAN+rVV10, eight changes of a work function, ionisation energy or electron affinity were off by a mean 38% (0.51 eV, against a mark of 25%), and 11 of 12 measured signs were right. The largest error was 87% (2.6 eV), for O on diamond, where the search found a rebuilt layer that the real surface needn't have. No binding energy was checked on a semiconductor. Against nine measured enthalpies of reactions among main-group gases, the bare electronic energies were off by a mean 2% (0.16 eV) in r²SCAN+rVV10, 8% in RPBE, 5% in rev-vdW-DF2 and 2% in HSE06. Against four of tungsten's fluorides, which also lack spin–orbit coupling, r²SCAN+rVV10 overbound by a mean 7% (0.9 eV). Removal energies haven't been checked against measurements, and aren't etch rates. They can jump by several eV between coverages, with how well the hole heals. Of about 1,600 whose remaining atoms another calculation also reached, a fifth were over 10% lower with the rest in its lowest known form. RPBE's removal energies can be far below the others'. In one test each on Si, TiN and HfO₂, relaxing the slabs in RPBE at its own volume raised them by 1, 5 and 19% (up to 0.65 eV), which closed under a fifth of that difference. A second search, twice as hard and from another seed, ended over 0.05 eV a cell above or below the first in 3 of 78 plain overlayers, and in 33 of 76 rebuilt layers. Those 33 differed by a median 3% of the mean reaction energy (0.04 eV), and four by over 10%. On the same structures and one k-point, VASP differed from our DFT code by a mean 0.7% in both 173 reaction energies (0.01 eV) and 100 removal energies (0.03 eV). Lower structures can still have been missed. A rebuilt layer's shift of levels depends on the structure that its search ended in, which all the methods share. In 76 such layers a second search moved it by a mean 22% (0.24 eV) in r²SCAN+rVV10, and by up to 2 eV, with a change of sign. It moved 78 plain overlayers' shifts by a mean 4%, and seven of those by 0.05 to 0.5 eV.", "lowest_structure_in_r²SCAN+rVV10": "Back bonds broken in the cell: 8. Added atoms that lie beneath a neighbour: 1. Atoms other than H, N, O, S and halogens that lie over 1.2 Å from the starting places that they best match: 1 C (up to 4.4 Å; 1 lifted by over 1.5 Å, and at most 2.5) and 3 Si (up to 3.9 Å; 2 lifted by over 1.5 Å, and at most 2.8). Still whole: 0 of the 6 HF. New bonds among the surface's own atoms: 1 C–Si and 1 Si–Si.", "reaction_energies_eV (negative is downhill)": [{"reaction": "HF(g) → HF(surface, split or whole)", "mean_from_the_starting_surface": {"r²SCAN+rVV10": -1.15, "RPBE": -0.72, "rev-vdW-DF2": -1.0, "HSE06": -0.91}, "methods_on_its_sign": "they agree", "mean_from_4_to_6_in_the_cell": {"r²SCAN+rVV10": -1.26, "RPBE": -0.81, "rev-vdW-DF2": -1.1, "HSE06": -0.98}}], "taking_off_an_atom": {"about": "The energy to take one atom of the surface into the gas, alone or with ligands from within 5 Å. PET-MAD-S ranked up to 12 unlike atoms that have enough within that reach, mostly with only their own and the nearest others, and DFT relaxed what the easiest of those left behind. That had no further search, so each value is an upper bound on its reaction's energy in this cell. A lone atom was taken from a modified site. Bonds and moves are net changes, since a like atom can drop into the hole. Only these products were tried.", "from_this_surface": [{"leaves_as": "SiF₃(g)", "its_unpaired_electrons_in_r²SCAN+rVV10": 1, "energy_eV": {"r²SCAN+rVV10": 3.96, "RPBE": 2.99, "rev-vdW-DF2": 3.77, "HSE06": 3.57}, "methods_on_the_sign": "they agree", "bonds_cut": {"Si–Si": 1, "Si–H": 3, "Si–F": 3}, "net_bonds_gained_by_the_rest": {"Si–H": 3}, "its_ligands": "It had none of its 3 ligands, and took 3 from other atoms.", "atoms_tried": 9, "largest_move_of_the_rest_Å": 3.06}, {"leaves_as": "SiF₄(g)", "its_unpaired_electrons_in_r²SCAN+rVV10": 0, "energy_eV": {"r²SCAN+rVV10": 2.88, "RPBE": 1.78, "rev-vdW-DF2": 2.59, "HSE06": 2.35}, "methods_on_the_sign": "they agree", "bonds_cut": {"C–Si": 1, "Si–F": 1}, "net_bonds_gained_by_the_rest": {"C–Si": 1}, "its_ligands": "It had 3 of its 4 ligands, and took 1 from other atoms.", "atoms_tried": 2, "largest_move_of_the_rest_Å": 2.98}, {"leaves_as": "CF₄(g)", "its_unpaired_electrons_in_r²SCAN+rVV10": 0, "energy_eV": {"r²SCAN+rVV10": 9.93, "RPBE": 8.51, "rev-vdW-DF2": 9.29, "HSE06": 9.16}, "methods_on_the_sign": "they agree", "bonds_cut": {"C–Si": 2, "C–H": 2, "Si–F": 4}, "net_bonds_gained_by_the_rest": {"Si–Si": 2, "Si–H": 2}, "its_ligands": "It had none of its 4 ligands, and took 4 from other atoms.", "atoms_tried": 2, "largest_move_of_the_rest_Å": 3.25, "with_the_rest_in_its_lowest_known_form": {"about": "Another calculation reached a lower structure of the remaining atoms, by taking CF₄ off the surface with added HF (6 in the cell), in another structure of that surface. Getting there from this one may take several hops, which weren't calculated.", "energy_eV": {"r²SCAN+rVV10": 9.3, "RPBE": 7.91, "rev-vdW-DF2": 8.72, "HSE06": 8.49}}}], "from_the_starting_surface": [{"leaves_as": "SiH(g)", "its_unpaired_electrons_in_r²SCAN+rVV10": 1, "energy_eV": {"r²SCAN+rVV10": 8.94, "RPBE": 7.86, "rev-vdW-DF2": 8.6, "HSE06": 8.72}, "methods_on_the_sign": "they agree", "bonds_cut": {"C–Si": 3, "Si–H": 2}, "net_bonds_gained_by_the_rest": {"C–H": 1}, "its_ligands": "It had 1 of its 1 ligand, but by the net change it left 1 of those behind, and took 1 from other atoms.", "atoms_tried": 1, "largest_move_of_the_rest_Å": 1.93}]}, "the_modified_layer": {"about": "All in r²SCAN+rVV10, as means over each group. For the surface's own atoms, two numbers are the values before and after the modification. Bonds are judged by distance. A back bond joins two of the starting surface's atoms, other than H and terminal groups, and counts as broken once it's 25% longer or another atom has gone into it. ICOHP (more negative for a stronger covalent bond, and not a bond energy) and the bond order ICOBI come from our DFT code's own, still provisional projection, and compare only between bonds of the same elements. Bader's charges are left out where their basins are in doubt. Löwdin's depend on the projection, and show only trends. The starting surface already has atoms like the added ones, so which count as added, here and in the structure, goes only by matching their places, and differs from the net change. That also counts any contact that has only slipped across our limit for a bond, with hardly a move.", "added_atoms": [{"atoms": "5 F, bonded to 1 Si", "height_over_those_Å": 1.28, "Bader_charge_e": -0.88, "Löwdin_charge_e": -0.47, "F–Si": {"length_Å": 1.596, "ICOHP_eV": -8.71, "ICOBI": 0.66}}, {"atoms": "1 F, bonded to 1 Si, with at least one of those over 0.6 Å above it", "height_over_those_Å": -0.74, "Bader_charge_e": -0.88, "Löwdin_charge_e": -0.48, "F–Si": {"length_Å": 1.588, "ICOHP_eV": -8.74, "ICOBI": 0.66}}, {"atoms": "3 H, bonded to 1 C", "height_over_those_Å": 0.38, "Bader_charge_e": 0.02, "Löwdin_charge_e": 0.19, "H–C": {"length_Å": 1.089, "ICOHP_eV": -8.84, "ICOBI": 0.88}}, {"atoms": "3 H, bonded to 1 Si", "height_over_those_Å": 0.99, "Bader_charge_e": -0.69, "Löwdin_charge_e": -0.09, "H–Si": {"length_Å": 1.478, "ICOHP_eV": -6.37, "ICOBI": 0.91}}], "net_change_in_the_count_of_H_atoms, by_their_bonds_to_atoms_other_than_H": {"H on C": 7, "H on Si": -1}, "lowest_and_highest_added_atom_over_the_starting_top_Å": [-2.57, 2.75], "mean_distance_to_the_nearest_like_added_atom_Å": {"H": 2.68, "F": 2.8}, "the_surface's_atoms": [{"atoms": "3 C, bonded to 1 H of the added atoms", "rise_Å": -0.03, "Bader_charge_e": [-2.89, -2.21], "change_of_Löwdin_charge_e": 0.06, "back_bonds_an_atom": {"before": 4.0, "kept": 3.0, "broken": 1.0}, "kept_back_bonds": {"to": "Si", "length_Å": [1.883, 1.859], "ICOHP_eV": [-7.08, -7.39], "ICOBI": [0.839, 0.844]}}, {"atoms": "3 Si, bonded to 1 F of the added atoms", "rise_Å": -0.02, "Bader_charge_e": [2.87, 3.05], "change_of_Löwdin_charge_e": 0.42, "back_bonds_an_atom": {"before": 3.0, "kept": 3.0}, "kept_back_bonds": {"to": "C", "length_Å": [1.879, 1.854], "ICOHP_eV": [-7.02, -7.54], "ICOBI": [0.842, 0.828]}}, {"atoms": "1 lifted Si, bonded to 3 F of the added atoms", "rise_Å": 2.8, "Bader_charge_e": [2.87, 3.27], "change_of_Löwdin_charge_e": 0.96, "back_bonds_an_atom": {"before": 3.0, "kept": 1.0, "broken": 2.0}, "kept_back_bonds": {"to": "C", "length_Å": [1.879, 1.819], "ICOHP_eV": [-7.02, -8.04], "ICOBI": [0.842, 0.865]}}, {"atoms": "2 Si, bonded to 1 H of the added atoms", "rise_Å": 0.5, "Bader_charge_e": [2.88, 2.82], "change_of_Löwdin_charge_e": -0.23, "back_bonds_an_atom": {"before": 3.5, "kept": 2.0, "broken": 1.5}, "kept_back_bonds": {"to": "C", "length_Å": [1.884, 1.893], "ICOHP_eV": [-7.1, -6.86], "ICOBI": [0.829, 0.847]}}, {"atoms": "1 lifted Si, bonded to 1 H of the added atoms", "rise_Å": 2.44, "Bader_charge_e": [2.87, null], "change_of_Löwdin_charge_e": -0.62, "back_bonds_an_atom": {"before": 3.0, "kept": 0.0, "broken": 3.0, "new": {"Si": 1.0}}}], "broken_back_bonds_in_the_cell": 8}, "levels_eV": {"about": "The edges are the highest filled and lowest empty levels on the mesh, from the vacuum over the top face. The whole slab's are often states of its untreated back, so the upper half's take only levels with a third or more of their weight above about the starting slab's middle, and can jump by 1 eV or more as a level crosses that share. They are a thin slab's, which may be surface states, and aren't the bulk's ionisation energy or electron affinity.", "edges": {"r²SCAN+rVV10": {"before": {"whole_slab": [-6.13, -3.29], "upper_half": [-6.39, -3.29]}, "after": {"whole_slab": [-6.53, -3.73], "upper_half": [-6.88, -3.73]}}, "HSE06": {"before": {"whole_slab": [-6.5, -3.08], "upper_half": [-6.76, -3.08]}, "after": {"whole_slab": [-6.98, -3.58], "upper_half": [-7.32, -3.58]}}}, "rise_of_the_vacuum_level_over_the_held_atoms'_potential": {"r²SCAN+rVV10": 0.39, "RPBE": 0.38, "rev-vdW-DF2": 0.38, "HSE06": 0.46}}, "other_structures": {"others_that_r²SCAN+rVV10_relaxed_to_within_0.01_to_0.2_eV_a_cell": 2, "some_with_other_sites_or_bonds (which needn't be the next lowest)": [{"r²SCAN+rVV10_energy_above_this_one_eV_a_cell": 0.29, "added_atoms": "5 F bonded to 1 Si; 4 H bonded to 1 C; 2 H bonded to 1 Si; 1 F bonded to 1 Si, with at least one of those over 0.6 Å above it. Broken bonds of the surface's own: 6."}, {"r²SCAN+rVV10_energy_above_this_one_eV_a_cell": 0.71, "added_atoms": "6 F bonded to 1 Si; 3 H bonded to 1 C; 3 H bonded to 1 Si. Broken bonds of the surface's own: 7. New ones: 1."}, {"r²SCAN+rVV10_energy_above_this_one_eV_a_cell": 1.07, "added_atoms": "6 F bonded to 1 Si; 4 H bonded to 1 C; 2 H bonded to 1 Si. Broken bonds of the surface's own: 6."}]}, "structure": {"about": "Relaxed in r²SCAN+rVV10, in Cartesian Å, and without its 60 deepest atoms.", "cell": [[10.652, 0.0, 0.0], [-5.326, 9.225, 0.0], [0.0, 0.0, 30.0]], "added": ["F 7.67 3.16 15.52", "H 3.81 2.28 14.27", "F -0.82 3.42 14.21", "F 7.71 4.42 13.33", "H 1.19 4.86 13.27", "F 2.81 7.74 12.89", "F -5.27 9.22 12.84", "F 5.24 0.07 12.83", "H 0.93 3.24 11.12", "H 7.68 3.79 11.02", "H -0.52 6.86 10.86", "H -0.93 4.56 10.20"], "others": ["H 2.54 0.24 14.30", "H 1.42 2.37 14.08", "Si 8.29 3.14 14.07", "Si 2.63 1.59 13.71", "H 8.64 0.84 13.61", "H 6.95 1.26 13.53", "C 7.95 1.58 13.20", "H 0.31 7.06 13.05", "H 5.36 6.10 12.75", "H -2.65 7.69 12.75", "H 3.12 4.47 12.75", "H 5.36 3.13 12.72", "Si 0.58 5.81 12.32", "H -0.71 5.20 11.94", "Si 2.69 1.54 11.34", "Si 7.97 1.48 11.32", "Si 2.88 4.58 11.29", "Si 2.71 7.67 11.28", "Si -2.68 7.75 11.27", "Si 5.38 6.15 11.27", "Si 5.38 3.08 11.24", "Si -5.31 9.22 11.24", "Si 5.32 0.02 11.22", "H -0.50 2.37 11.07", "H -2.96 5.44 11.05", "C 1.84 6.08 10.85", "C 1.77 9.17 10.69", "C 1.92 3.11 10.67", "C 9.70 1.46 10.66", "C 4.46 7.68 10.66", "C 1.77 0.05 10.65", "C 4.46 1.55 10.64", "C -3.54 6.25 10.61", "C 7.11 2.96 10.61", "C -0.96 7.81 10.58", "C 4.57 4.62 10.58", "Si 1.74 6.12 8.88", "Si 1.79 3.08 8.79", "Si 1.78 9.21 8.78", "Si 9.75 1.53 8.77", "Si 4.44 7.68 8.76", "Si 1.77 0.02 8.76", "Si 4.44 1.55 8.75", "Si 7.11 3.05 8.74", "Si -3.54 6.16 8.74", "Si 4.47 4.62 8.73", "Si -0.91 7.72 8.73", "Si -0.90 4.60 8.72", "C 2.65 7.66 8.18", "C -0.01 6.16 8.17", "C 2.66 4.63 8.16", "C 0.01 3.06 8.15", "C 5.32 9.22 8.13", "C 2.67 1.55 8.13", "C 7.98 4.61 8.12", "C 7.99 1.52 8.12", "C 5.33 0.01 8.11", "C 5.34 6.16 8.10", "C 5.33 3.07 8.10", "C -2.67 7.70 8.09"]}, "beyond_DFT": {"method": "The RPA is exact exchange and the random-phase approximation's correlation on PBEsol's orbitals, in our DFT code, as single points without spin on the r²SCAN+rVV10 structures, and rSE adds renormalised single excitations. The slabs have one shifted k-point, or 2×2 where that needed a large correction, and 10 Å or more of vacuum, and the response a cutoff of 200 eV, with our DFT code's own corrections for the mesh and that cutoff. A 2×2 mesh moved three such energies by at most 2%, and six with large corrections by 1 to 22% (about 0.02 eV at most). 400 eV moved three on Si(100) by about 1%. These values haven't been checked against measurements.", "k_mesh": "1×1", "reaction": "HF(g) → HF(surface, split or whole)", "mean_from_the_starting_surface_eV": {"RPA": -0.96, "RPA+rSE": -1.14}}, "run_times": ["r²SCAN+rVV10 relaxation of the starting surface in our DFT code, with other functionals' single points (120 atoms): 1,669 s on 16 vCPUs (Intel Xeon).", "r²SCAN+rVV10 relaxations of a gas in our DFT code, with other functionals' single points, 5 runs (2 to 5 atoms): 69 to 1,851 s each on 8 vCPUs (AMD EPYC).", "relaxations with the treatment undone, on the learned potential PET-MAD-S (1.6): 23 s on 16 vCPUs (AMD EPYC 9755).", "r²SCAN+rVV10 relaxations of the surfaces that products leave behind, in our DFT code, with other functionals' single points, 4 runs (118 to 128 atoms): 731 to 4,505 s each on 16 vCPUs (AMD EPYC, Intel Xeon, Intel Xeon Platinum 8488C).", "HSE06 single points in our DFT code, from r²SCAN+rVV10's states (120 atoms): 1,717 s on 32 vCPUs (Intel Xeon).", "HSE06 single points in our DFT code, from r²SCAN+rVV10's states, 3 runs (118 to 132 atoms): 39 to 107 s each on one H100.", "basin hopping on the learned potentials PET-MAD-XS and PET-MAD-S (1.6), 4 runs (132 atoms): 3,452 to 6,749 s each on 16 vCPUs (AMD EPYC).", "random changes to structures, with no calculation: 10 s on 4 vCPUs (Intel Xeon).", "relaxations with a learned potential, and not DFT, 4 runs (132 atoms): 2 to 30 s each on one shared H100.", "r²SCAN+rVV10 relaxations of a coverage's candidates in our DFT code, with other functionals' single points, 4 runs (132 atoms): 678 to 3,011 s each on 16 vCPUs (AMD EPYC, AMD EPYC 9755, Intel Xeon).", "the RPA on PBEsol's orbitals, in our DFT code, 2 runs (120 to 132 atoms): 37 to 42 s each on one H100.", "the RPA on PBEsol's orbitals, in our DFT code (2 atoms): 10 s on one H200."]}